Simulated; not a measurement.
{"formula": "C16H28CuN4O14", "space_group": "P-1", "property": "orbital make-up of the electronic states", "method": {"name": "r²SCAN+rVV10, with Löwdin's projections of the states", "program": "our DFT code", "known_error": "In our tests on 61 crystals, our DFT code and VASP agreed within 0.05 eV on a centre and 1 point on a share nine times in ten, but another choice of orbitals often changes a share by 10 to 60% of itself, and typically moves a centre by 0.1 eV, or by 0.3 for an early metal's d and 0.7 for a metal's p."}, "notes": ["Our DFT code projects the states on free atoms' orbitals, made orthogonal by Löwdin's method, and our own script averages over energy, so counts and shares are approximate.", "A shell's centre is the mean energy of the middle 80% of its filled states, over all its element's atoms, and its marks are the means around their 10% and 90% points. Its count includes its share of the bonds, so a formally empty shell has one too.", "Energies are from the valence-band top, and states are counted down to −12 eV. A shell may have gaps between its marks, so its centre is a mean and needn't be a level. Weight in a distant band can pull a mark far out, and the centre too.", "The shares of the highest filled and the lowest empty state are means over any states that are degenerate with them. Those within 0.3 eV can differ, since a flatter band nearby can outweigh that state.", "The rest of the states lies in shells that aren't named, such as most elements' outer s, or in no orbital, as between the atoms. Most metals' empty p shells aren't projected on, so their neighbours' counts and shares take in part of that weight.", "The remaining notes are on the crystal's structure and ground state.", "r²SCAN binds monovalent Cu in oxides too weakly against divalent Cu and the metal, by about 0.1 eV for each Cu atom in our test against measurement. So it makes Cu₂O unstable against CuO and Cu, though the real one is stable.", "Without a U, the gap in r²SCAN+rVV10 of a compound with moments on an open d shell can be several times too narrow.", "r²SCAN+rVV10 can choose the wrong magnetic order, or give one to a crystal that really has none."], "caution": "Some of these results are doubtful; see the notes after them.", "values": {"filled_shells": {"N 2p": {"electrons_per_atom": 3.8, "centre_eV": -6.13, "lower_mark_eV": -9.9, "upper_mark_eV": -2.2}, "H 1s": {"electrons_per_atom": 0.5, "centre_eV": -6.57, "lower_mark_eV": -9.6, "upper_mark_eV": -3.4}, "Cu 3d": {"electrons_per_atom": 9.2, "centre_eV": -1.81, "lower_mark_eV": -4.4, "upper_mark_eV": -0.4}, "C 2p": {"electrons_per_atom": 2.6, "centre_eV": -5.58, "lower_mark_eV": -10.2, "upper_mark_eV": -1.7}, "O 2p": {"electrons_per_atom": 4.9, "centre_eV": -3.4, "lower_mark_eV": -7.6, "upper_mark_eV": -0.9}}, "shares_within_0.3_eV_of_the_valence_band_top_percent": {"Cu 3d": 54, "O 2p": 22, "N 2p": 12, "C 2p": 3, "H 1s": 1, "the rest": 8}, "shares_within_0.3_eV_of_the_conduction_band_bottom_percent": {"Cu 3d": 63, "O 2p": 13, "N 2p": 12, "C 2p": 2, "H 1s": 1, "the rest": 9}, "shares_of_the_highest_filled_state_percent": {"O 2p": 33, "Cu 3d": 30, "N 2p": 21, "C 2p": 6, "H 1s": 2, "the rest": 8}, "shares_of_the_lowest_empty_state_percent": {"Cu 3d": 64, "O 2p": 12, "N 2p": 12, "C 2p": 2, "H 1s": 1, "the rest": 9}, "other_spins_edge_below_the_valence_band_top_eV": 0.22, "other_spins_edge_above_the_conduction_band_bottom_eV": 0.96, "top_and_bottom_have_opposite_spins": true}, "structure": {"cell": {"a": 6.532, "b": 8.424, "c": 10.877, "alpha": 77.97, "beta": 76.06, "gamma": 67.55}, "sites": [["N", "2i", 0.1428, 0.7481, 0.9803], ["N", "2i", 0.4518, 0.2354, 0.4869], ["H", "2i", 0.099, 0.6094, 0.3791], ["H", "2i", 0.1294, 0.6573, 0.5005], ["H", "2i", 0.1243, 0.8738, 0.2941], ["H", "2i", 0.1311, 0.6899, 0.1747], ["H", "2i", 0.1568, 0.7838, 0.7852], ["H", "2i", 0.2227, 0.0156, 0.2159], ["H", "2i", 0.2781, 0.1415, 0.8499], ["H", "2i", 0.2911, 0.9957, 0.4624], ["H", "2i", 0.3373, 0.9657, 0.621], ["H", "2i", 0.3673, 0.2563, 0.9667], ["H", "2i", 0.3215, 0.2826, 0.4347], ["H", "2i", 0.4099, 0.9409, 0.8787], ["H", "2i", 0.3855, 0.2583, 0.5818], ["H", "2i", 0.4484, 0.69, 0.5532], ["Cu", "1a", 0, 0, 0], ["C", "2i", 0.1731, 0.6356, 0.0866], ["C", "2i", 0.1903, 0.6876, 0.8681], ["C", "2i", 0.2542, 0.4574, 0.0857], ["C", "2i", 0.2692, 0.5115, 0.8589], ["C", "2i", 0.2724, 0.3403, 0.2106], ["C", "2i", 0.2983, 0.4512, 0.7328], ["C", "2i", 0.3049, 0.3947, 0.9698], ["C", "2i", 0.4201, 0.9499, 0.5221], ["O", "2i", 0.0695, 0.7089, 0.422], ["O", "2i", 0.1276, 0.9517, 0.2137], ["O", "2i", 0.1881, 0.4115, 0.3102], ["O", "2i", 0.2803, 0.0384, 0.9145], ["O", "2i", 0.3006, 0.5567, 0.6332], ["O", "2i", 0.3131, 0.2961, 0.7364], ["O", "2i", 0.3668, 0.179, 0.2082]], "relaxed_in": "r²SCAN+rVV10", "starting_structure": "a measured one from the Crystallography Open Database"}, "ground_state": {"method": "r²SCAN+rVV10", "program": "our DFT code", "energy_above_hull_meV_per_atom": 133, "magnetic_order": "ferromagnetic", "kind_of_order_is_decided_in_this_method": false}, "notes_on_the_results": {"notes": ["What a shell has below the lowest energy that is counted, as in the 2s bands of N, O and F, is left out, so its count can be short. That limit may run through a band here, so the marks and centres of C 2p may depend on it.", "The remaining notes are on the crystal's structure and ground state.", "Its volume ends 6% smaller than in the measured structure from which it began. The calculation leaves out thermal and zero-point expansion.", "The magnetic order is undecided, since the lowest states are too close to rank with confidence.", "The gap depends on the order: in r²SCAN+rVV10 and on the same k-points, another state, with opposed spins and no net moment, has a gap that is 0.07 eV wider."]}, "run_times": {"this_property": ["Our DFT code, r²SCAN+rVV10 single point with density of states (63 atoms, 60 k-points, 420-point k-mesh for the density of states, spin-polarised): 8.2 min on 16 vCPUs (Intel Xeon)."]}}